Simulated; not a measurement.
{"formula": "La2Pd4SnP3", "space_group": "P-4m2", "property": "optical response and colour of a metal", "method": {"name": "r²SCAN", "program": "dft", "known_error": "In our tests on 21 metals, its reflectance near 633 nm missed the measured one by 4 percentage points in the median, but by 19 to 28 in copper, TiN and AuAl₂, and in an earlier test by 38 in VN."}, "notes": ["The spectrum is that of independent particles, without local fields or spin–orbit coupling. The free electrons' damping isn't calculated, but taken as 0.1 eV. The transitions between bands are smeared by 0.1 eV, and their lifetimes, which would smooth peaks and dips, are left out.", "A reflectance is a flat surface's at normal incidence, and the colour is that of its mirror reflection in daylight. They and ε are means over polarisations. The film is free-standing and has that mean ε, and the sunlight is AM1.5G. The sphere is far smaller than the wavelength, and a value for a range is a mean over photon energy.", "r²SCAN misplaces the f levels of La, so the transitions from or to them are unreliable.", "The lowest plasmon is taken as the first energy at which ε₁ rises through zero with an ε₂ under 2, or under 5 if that zero is sharp. The strongest peak of energy loss can lie far higher. Over 8 eV ε₁ often grazes zero, so the plasmon can be many eV wide, and another zero could have counted. Its energy hasn't been tested against measurement."], "structure": {"cell": {"a": 4.226, "c": 10.698}, "sites": [["La", "2g", 0, 0.5, 0.2313], ["Pd", "1a", 0, 0, 0], ["Pd", "1b", 0.5, 0.5, 0], ["Pd", "2g", 0, 0.5, 0.6501], ["Sn", "1c", 0.5, 0.5, 0.5], ["P", "1d", 0, 0, 0.5], ["P", "2g", 0, 0.5, 0.8721]], "relaxed_in": "r²SCAN", "starting_structure": "a calculated one from the Alexandria database"}, "values": {"unscreened_plasma_energy_of_free_electrons_eV": 2.98, "least_unscreened_plasma_energy_over_polarisations_eV": 1.76, "polarisation_of_plasmon_and_onset": "across c", "lowest_plasmon_eV": 13.8, "interband_onset_eV": null, "reflectance_percent": {"450 nm": 42, "550 nm": 48, "633 nm": 47, "650 nm": 47}, "permittivity_at_633_nm": {"ε1": 3.8, "ε2": 15}, "interband_ε2": {"0.5 eV": 68, "0.75 eV": 34, "1 eV": 24, "1.25 eV": 17, "1.5 eV": 15, "2 eV": 15, "3 eV": 11, "5 eV": 9.1}, "colour_CIELAB": {"L*": 74, "a*": -3, "b*": 6, "C*": 6}, "sunlight_absorbed_by_an_opaque_piece_percent": 49, "daylight_through_a_10_nm_film_percent": 29, "width_of_hyperbolic_range_eV": 0.0, "absorption_of_a_small_sphere_in_water_um2_per_um3": {"400 to 700 nm": 17, "700 to 1350 nm": 6.9}, "mean_interband_ε2_from_800_to_2500_nm": 28}, "ground_state": {"method": "r²SCAN", "program": "dft", "energy_above_hull_meV_per_atom": 111, "magnetic_order": "none"}, "notes_on_the_results": {"notes": ["The free electrons' plasma energy is 2.98 eV (3.4 across c and 1.8 along c). The plasmon is given for light polarised across c, where the crystal conducts best. That polarisation's ε₁ first rises through zero at 1.37 eV, but with an ε₂ of 17 that is too damped to count as a plasmon. The lowest zero that is sharp, or has little loss, is the plasmon at 13.80 eV.", "For light polarised across c, the ε₂ of the transitions between bands is already over 1 at 0.3 eV, the lowest energy that is looked at, so no onset is given. A clear window, in which it stays under 1 just above the plasmon, is looked for only where the plasmon lies under 5 eV.", "At 633 nm, depending on the polarisation, it reflects 48% across c and 44% along c, a contrast of 3 points by the unrounded values.", "The absorption of a small sphere of it in water has no strong, clear peak between 0.5 and 5 eV, but rises to 46 μm² per μm³ by 5 eV. The sphere's plasmon needs ε₁ near −3.5 and a small ε₂.", "From 5.04 eV to 6.18 eV, ε₁ is negative for one polarisation and positive for another, and that is the widest of several such stretches. But to count as hyperbolic it has to be larger in size than ε₂ in both, and no such range is 0.05 eV wide. Within that stretch it comes nearest at 5.68 eV, where ε is 0.82 + 7.0i across c and −2.2 + 7.4i along c."]}, "run_times": {"this_property": ["r²SCAN single point with independent-particle optics (10 atoms, 300 k-points, 75-point k-mesh for the optics, 163 bands, k·p interpolation between the k-points): 81 s on 4 vCPUs (AMD EPYC)."]}}